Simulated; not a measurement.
{"formula": "C9H10N4O", "space_group": "P-1", "property": "band gap", "method": {"name": "HSE06, without phonons or spin–orbit coupling, but for the values that name the coupling", "program": "dft", "known_error": "In our tests on crystals of molecules or rare-gas atoms, HSE06's gap was 2 to 4.6 eV narrower than our G₀W₀'s and 3.8 narrower than one measured band gap, though 0.3 above one edge of absorption."}, "notes": ["Coordinates of k are in the reciprocal axes of the conventional cell."], "values": {"band_gap_eV": 4.48, "gap_type": "indirect", "valence_top_at": "Γ", "conduction_bottom_at": "zone-boundary point k = (0, 0, 0.5)", "least_direct_gap_eV": 4.56, "least_direct_gap_at": "Γ", "band_gap_with_spin_orbit_eV": 4.48}, "structure": {"cell": {"a": 6.952, "b": 7.766, "c": 9.439, "alpha": 107.72, "beta": 89.69, "gamma": 111.68}, "sites": [["C", "2i", 0.0118, 0.2796, 0.0582], ["C", "2i", 0.0154, 0.4815, 0.7226], ["C", "2i", 0.0346, 0.2358, 0.5], ["C", "2i", 0.0734, 0.6573, 0.4178], ["C", "2i", 0.2154, 0.5156, 0.7795], ["C", "2i", 0.235, 0.2688, 0.5568], ["C", "2i", 0.3234, 0.4088, 0.6963], ["C", "2i", 0.3739, 0.0959, 0.3407], ["C", "2i", 0.4733, 0.0817, 0.8282], ["H", "2i", 0.0391, 0.6568, 0.0154], ["H", "2i", 0.0393, 0.876, 0.6067], ["H", "2i", 0.134, 0.2325, 0.0106], ["H", "2i", 0.121, 0.8439, 0.9301], ["H", "2i", 0.228, 0.6809, 0.4616], ["H", "2i", 0.2324, 0.2501, 0.2748], ["H", "2i", 0.2901, 0.6234, 0.8871], ["H", "2i", 0.3446, 0.1301, 0.1369], ["H", "2i", 0.4177, 0.1081, 0.5534], ["H", "2i", 0.478, 0.4331, 0.7415], ["O", "2i", 0.1034, 0.4231, 0.2022], ["N", "2i", 0.2911, 0.1447, 0.2393], ["N", "2i", 0.3483, 0.1554, 0.4856], ["N", "2i", 0.4264, 0.1486, 0.9453], ["N", "2i", 0.4869, 0.984, 0.3075]], "relaxed_in": "r²SCAN+rVV10", "starting_structure": "a measured one from the Crystallography Open Database"}, "ground_state": {"method": "r²SCAN+rVV10", "program": "dft", "energy_above_hull_meV_per_atom": 208, "band_gap_eV": 3.7, "magnetic_order": "none"}, "notes_on_the_results": {"notes": ["Spin–orbit coupling doesn't change the gap in r²SCAN on this structure, and so is taken not to change HSE06's.", "The remaining notes are on the crystal's structure and ground state.", "Its volume ends 8% smaller and its cell's b ends 8% shorter than in the measured structure from which it began. The calculation leaves out thermal and zero-point expansion."]}, "run_times": {"this_property": ["HSE06 single point with band energies (48 atoms, 18 k-points, bands at 6 k-points): 22 s on 16 vCPUs (AMD EPYC).", "r²SCAN single point, 2 runs (48 atoms): 5 s (24 k-points) and 15 s (100 k-points) on 16 vCPUs (AMD EPYC).", "r²SCAN single point with band energies, 2 runs (48 atoms, 24 k-points): 12 s (bands at 22 k-points) and 25 s (bands at 106 k-points) on 16 vCPUs (AMD EPYC).", "r²SCAN+SOC single point with band energies (48 atoms, 24 k-points, with a search for the band edges over many further k-points): 19 s on 16 vCPUs (AMD EPYC).", "Together these used 26 vCPU-minutes.", "Of these, the runs added for a study of the band edges with spin–orbit coupling (methods run: r²SCAN, r²SCAN+SOC) used 20 vCPU-minutes.", "A calculation may also rest on runs that weren't added for it."]}}